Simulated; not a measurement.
{"formula": "MgNiAs", "space_group": "P4/nmm", "property": "plasma frequency and Fermi velocity", "method": {"name": "r²SCAN", "program": "The DFT code and BoltzTraP2 26.3.1", "known_error": "In our tests on 28 metals, its plasma frequencies missed the measured ones by 13% in the median and were mostly too high, most of all in the magnets Fe and FeSn, at 1.7 and 2.6 times the measured."}, "notes": ["BoltzTraP2 interpolated the bands from 220 irreducible k-points. The sums over the Fermi surface are at 300 K, without spin–orbit coupling. The plasma frequency is Drude's, unscreened. All electrons are taken to have one mean free path λ, which isn't calculated. Correlations that make electrons heavier are left out."], "caution": "The crystal's structure or ground state is in some doubt; see the notes after the results.", "structure": {"origin_choice": 2, "cell": {"a": 3.931, "c": 5.979}, "sites": [["Mg", "2c", 0.25, 0.25, 0.3132], ["Ni", "2a", 0.75, 0.25, 0], ["As", "2c", 0.25, 0.25, 0.7631]], "relaxed_in": "r²SCAN", "starting_structure": "a calculated one from the Open Quantum Materials Database"}, "values": {"plasma_frequency_eV": 4.01, "rms_fermi_velocity_1e5_m_per_s": 4.33, "resistivity_times_mean_free_path_1e-16_ohm_m2": 13.8, "lowest_plasma_frequency_eV": 3.55, "highest_plasma_frequency_eV": 4.22, "resistivity_times_mean_free_path_along_best_axis_1e-16_ohm_m2": 12.5, "resistivity_times_mean_free_path_along_worst_axis_1e-16_ohm_m2": 17.3}, "ground_state": {"method": "r²SCAN", "program": "dft", "energy_above_hull_meV_per_atom": 10, "magnetic_order": "none"}, "notes_on_the_results": {"notes": ["The plasma frequency is 4.22 eV in the ab plane and 3.55 along c, with a root mean square of 4.01. On their own k-mesh, these sums have 0.51 states per eV and atom at the Fermi level.", "The resistivity times λ is 12.5 × 10⁻¹⁶ Ω m² in the ab plane and 17.3 along c, with a harmonic mean of 13.8.", "The remaining notes are on the crystal's structure and ground state.", "Learned potentials relaxed some other structures of this formula and put them higher, and DFT didn't calculate them, so one may still be lower."]}, "run_times": {"this_property": ["r²SCAN single point with band energies, 3 runs (6 atoms, 490 k-points): from 6 s (bands at 90 k-points) to 18 s (bands at 320 k-points) on 4 vCPUs (AMD EPYC), summing to 37 s.", "BoltzTraP2, band interpolation and Boltzmann transport, 2 runs (6 atoms, 4 bands): 6 s (90 irreducible k-points) and 6 s (220 irreducible k-points) on 4 vCPUs (AMD EPYC).", "Together these used 3.3 vCPU-minutes."]}}